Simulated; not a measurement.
{"formula": "Y2MnRh3Ge4", "space_group": "P-4m2", "property": "relaxed structure and formation energy", "method": {"name": "r²SCAN", "program": "dft", "known_error": "On magnetic metals in our tests, it missed measured formation enthalpies by 0.08 eV per atom and volumes by 2% on average. Its competing phases and elements may have used any of our builds. Put on one zero, their energies agreed within 0.13 meV per atom in nine of ten, but about one magnetic run in fifty ended in another state."}, "notes": ["A learned potential took the relaxation's first steps, and DFT finished it. No distortion of lower symmetry was looked for, except any that an order of spins or orbitals brings, so the crystal may be unstable against one.", "The hull is built from a list of measured and predicted phases of these elements, in the same method. Most of those were relaxed by a learned potential and then loosely by DFT, which in a few left the potential's cell as it was.", "In our tests the cohesive energies of 22 transition metals missed by 0.4 eV per atom on average, and a compound carries its elements' errors in proportion.", "The states at the Fermi level are averaged over about 0.1 eV.", "A label such as Rh1 counts that element's sites, in the structure's order.", "The formation energy is relative to hcp Y (ferromagnetic in r²SCAN, unlike the real metal; the moments lower that metal by about 40 meV per Y atom), antiferromagnetic δ-Mn (lower in r²SCAN than its usual form), fcc Rh and diamond Ge.", "Our list of phases has no other structure of this formula, so none was compared.", "r²SCAN can give a metal moments that are too large, or that the real one lacks, and can choose the wrong order."], "values": {"formation_energy_eV_per_atom": -0.809, "energy_above_hull_meV_per_atom": 72, "cohesive_energy_eV_per_atom": 5.14, "band_gap_eV": 0.0, "states_at_fermi_level_per_eV_per_atom": 0.5, "unenhanced_sommerfeld_coefficient_mJ_per_K2_per_mol_of_atoms": 1.17, "density_g_per_cm3": 7.78, "volume_Å3_per_atom": 17.75, "magnetic_order": "antiferromagnetic", "kind_of_order_is_decided_in_this_method": true, "net_moment_μB_per_formula_unit": 0.0, "dimensions_of_bonding": 3, "is_polar": false, "nearest_neighbours_Å": {"Rh–Ge": 2.42, "Mn–Ge": 2.53, "Y–Ge": 3.16}, "neighbours": {"Y": "8 Ge (4 at 3.16 and 4 at 3.27 Å), 6 Rh (4 at 3.17 and 2 at 3.36 Å) and 2 Mn at 3.36 Å", "Mn": "4 Ge at 2.53 Å, 4 Rh at 2.92 Å and 4 Y at 3.36 Å", "Rh1": "4 Ge at 2.53 Å, 4 Mn at 2.92 Å and 4 Y at 3.36 Å", "Rh2": "5 Ge (1 at 2.42 and 4 at 2.44 Å) and 4 Y at 3.17 Å", "Ge1 and Ge2": "4 Rh at 2.44 Å, 4 Ge at 2.92 Å and 4 Y at 3.27 Å [distorted cuboctahedron]", "Ge3": "3 Rh (1 at 2.42 and 2 at 2.53 Å), 2 Mn at 2.53 Å and 4 Y at 3.16 Å"}, "shortest_distances_of_other_pairs_Å": {"Rh–Rh": 3.92}, "lowest_mixture_of_other_formulas": [{"formula": "YRh2Ge2", "space_group": "I4/mmm", "share_of_atoms": 0.5, "formation_energy_eV_per_atom": -0.955, "structure_is_from": "the Materials Project"}, {"formula": "YMnRhGe2", "space_group": "I-4m2", "share_of_atoms": 0.5, "formation_energy_eV_per_atom": -0.805, "structure_is_from": "Alexandria"}], "energy_above_that_mixture_meV_per_atom": 72}, "structure": {"cell": {"a": 4.135, "c": 10.38}, "sites": [["Y", "2g", 0, 0.5, 0.2557], ["Mn", "1a", 0, 0, 0], ["Rh", "1b", 0.5, 0.5, 0], ["Rh", "2g", 0, 0.5, 0.6256], ["Ge", "1c", 0.5, 0.5, 0.5], ["Ge", "1d", 0, 0, 0.5], ["Ge", "2g", 0, 0.5, 0.8591]], "relaxed_in": "r²SCAN", "before_relaxation": {"source": "a calculated one from the Alexandria database", "space_group": "P-4m2", "cell": {"a": 4.121, "c": 10.532}, "sites": [["Y", "2g", 0, 0.5, 0.2513], ["Mn", "1a", 0, 0, 0], ["Rh", "1b", 0.5, 0.5, 0], ["Rh", "2g", 0, 0.5, 0.6305], ["Ge", "1c", 0.5, 0.5, 0.5], ["Ge", "1d", 0, 0, 0.5], ["Ge", "2g", 0, 0.5, 0.863]]}}, "run_times": {"relaxation_and_ground_state": ["The learned potential PET-OMat, first guess at the structure, which DFT may not use (10 atoms): 7 s on 4 vCPUs (AMD EPYC).", "r²SCAN single point, 3 runs (10 atoms, spin-polarised): from 24 s (256 k-points, light settings) to 45 s (486 k-points) on 4 vCPUs, summing to 96 s.", "r²SCAN single point, 7 runs (20 atoms, spin-polarised): from 11 s (128 k-points, light settings) to 49 s (240 k-points) on 16 vCPUs (AMD EPYC), summing to 2.6 min.", "r²SCAN relaxation, 2 runs (spin-polarised): 24 s (10 atoms, 256 k-points, 5 steps) and 42 s (20 atoms, 135 k-points, 4 steps) on 16 vCPUs (AMD EPYC).", "r²SCAN single point with band energies (20 atoms, 240 k-points, bands at 113 k-points, spin-polarised): 87 s on 16 vCPUs (AMD EPYC).", "Together these used 89 vCPU-minutes."]}}